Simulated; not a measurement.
{"formula": "V2O3F", "space_group": "Amm2", "property": "band gap", "method": {"name": "HSE06, without phonons or spin–orbit coupling", "program": "dft", "known_error": "In our tests on seven magnetic oxides of Ti or V, HSE06's gap was 0.9 to 2.2 eV wider than the measured one."}, "notes": ["The least direct gap is taken within one spin.", "HSE06's band edges were sought on its k-mesh, at points where the ground state's bands lie at or near their edges, and where its own levels pointed to a narrower gap. So a place that symmetry doesn't fix is usually taken from those bands, and is only rough.", "HSE06 can hold up moments and open a false gap in a compound that is really a metal, as many with one d electron or a mixed valence are.", "Coordinates of k are in the reciprocal axes of the conventional cell.", "The remaining notes are on the crystal's structure and ground state.", "r²SCAN+U can choose the wrong magnetic order, or give one to a crystal that really has none."], "structure": {"cell": {"a": 11.881, "b": 6.284, "c": 6.785}, "sites": [["V", "2a", 0, 0, 0], ["V", "2b", 0.5, 0, 0.094], ["V", "4c", 0.1246, 0, 0.5487], ["V", "4c", 0.2504, 0, 0.9967], ["V", "4c", 0.3746, 0, 0.5434], ["O", "2a", 0, 0, 0.741], ["O", "2b", 0.5, 0, 0.3487], ["O", "4c", 0.2491, 0, 0.7399], ["O", "8f", 0.1254, 0.194, 0.0417], ["O", "8f", 0.3753, 0.1936, 0.0445], ["F", "2a", 0, 0, 0.3445], ["F", "2b", 0.5, 0, 0.7401], ["F", "4c", 0.2508, 0, 0.3458]], "relaxed_in": "r²SCAN+U (U = 1 eV on V)", "starting_structure": "a calculated one from the Materials Project"}, "values": {"band_gap_eV": 2.02, "gap_type": "indirect", "valence_top_at": "zone-boundary point k = (0, 0, 1)", "conduction_bottom_at": "near k = (0.5, 0.53, 0)", "least_direct_gap_eV": 2.09, "least_direct_gap_at": "near k = (0.46, 0.49, 0)", "sizes_of_the_largest_moments_within_atomic_spheres_μB": {"V": 1.5}}, "ground_state": {"method": "r²SCAN+U", "program": "dft", "energy_above_hull_meV_per_atom": 3, "band_gap_eV": 0.63, "magnetic_order": "ferromagnetic"}, "notes_on_the_results": {"notes": ["Both edges belong to the majority spin."]}, "run_times": {"this_property": ["HSE06 single point with band energies (24 atoms, 30 k-points, bands at 8 k-points, spin-polarised): 2.0 min on 16 vCPUs (Intel Xeon)."]}}